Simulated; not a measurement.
{"formula": "MnRhPtZn", "space_group": "F-43m", "property": "magnetocrystalline anisotropy and orbital moments", "method": {"name": "r²SCAN with spin–orbit coupling, in the projected form, by second variation, summed by tetrahedra", "program": "dft", "known_error": "On 20 ferromagnetic metals in our tests, given their measured structures and orders, it had the measured easy direction for 16 and the anisotropy constant within a factor of two for 10, but another order can reverse its sign. r²SCAN has no unique form for spins that can tilt. On 60 random magnets with small cells, in the DFT code but with smearing, older PAW data and coarser k-meshes, the spin–orbit part in its multicollinear form, which we trust less, differed from the projected form's by a median of 21%, and had the other sign for 6. In the projected form, second variation came within 10% of self-consistent runs for 56 of the 58 of those that had both."}, "notes": ["With so heavy an element, second variation can be a third off a self-consistent result.", "The anisotropy is for 0 K, and includes the dipolar energy. We haven't tested the orbital moments against measurements.", "The remaining notes are on the crystal's structure and ground state.", "r²SCAN can give a metal moments that are too large, or that the real one lacks, and can choose the wrong order."], "caution": "The crystal's structure or ground state is in some doubt; see the notes after the results.", "structure": {"cell": {"a": 6.074}, "sites": [["Mn", "4a", 0, 0, 0], ["Rh", "4c", 0.25, 0.25, 0.25], ["Pt", "4d", 0.75, 0.75, 0.75], ["Zn", "4b", 0.5, 0.5, 0.5]], "relaxed_in": "r²SCAN", "starting_structure": "a calculated one from the Open Quantum Materials Database"}, "values": {"anisotropy_constant_MJ_per_m3": 0.94, "anisotropy_energy_meV_per_magnetic_atom": 0.33, "easy_axis": "[1 −1 1]", "direction_is_clear_of_the_k_point_error": true, "orbital_moments_μB": {"spins along [1 −1 1]": {"Mn": 0.027, "Rh": -0.008, "Pt": 0.024}, "spins along [110]": {"Mn": 0.028, "Rh": 0.004, "Pt": 0.026}}}, "ground_state": {"method": "r²SCAN", "program": "dft", "energy_above_hull_meV_per_atom": 14, "magnetic_order": "antiferromagnetic"}, "notes_on_the_results": {"notes": ["In the calculated order, spins are opposed in 1/4 of the Mn–Mn pairs at 4.29 Å and in half at 6.07 Å. The real crystal's pattern can be another.", "Spin–orbit coupling is added to the collinear state by second variation. In r²SCAN the spin moments within atomic spheres are Mn ±3.93; Rh ±0.38 and ±0.19; Pt ±0.23 and ±0.11 μB. The magnetic atoms are taken to be those of Mn.", "The easy axis is [1 −1 1]. Spins at right angles to it, along [110], cost 0.328 meV per magnetic atom more, so K = 0.94 MJ/m³, to within about 0.10 from the k-points and how they are summed. The order has less symmetry than the crystal, and this is for the domain whose spins are reversed by the shortest step along [1 −1 2] and kept by that along [121].", "In meV per magnetic atom, the energy along [110] less that along [1 −1 1] is made of +0.41 from spin–orbit coupling in second variation with smearing, +0.03 from removing the smearing and −0.12 from the dipolar fields between the atoms (without a sample's shape). Half the change in each element's spin–orbit energy is Mn +0.00, Rh +0.22, Pt +0.19, Zn −0.01. That splits what two elements cause together equally between them, and would add up to the first part if second order were exact.", "Orbital moments are means over a site's atoms, projected on orthogonalised (Löwdin) atomic orbitals, in second variation, and positive where parallel to the atom's spin.", "The dipolar part is summed over the spin density of the run without spin–orbit coupling. It leaves out each atom's field on itself, taking an atom to be all the points that lie nearest to it.", "In its projected form, r²SCAN sees the spin density only along the direction that is being tested, so a tilt of the spins away from that direction has no exchange field.", "The finest k-mesh has 1,568 points. The directions' energies are summed on it by tetrahedra, which have no smearing but converge more slowly with the k-mesh. The density, the spin and orbital moments and the elements' shares have a Gaussian smearing of 0.1 eV. The PAW data and the cutoff, of 627 eV, are the defaults of the DFT code.", "The remaining notes are on the crystal's structure and ground state.", "In its magnetic order, a distortion shifts atoms by up to 0.02 Å, which is averaged out in the structure that is given."]}, "run_times": {"this_property": ["r²SCAN single point (16 atoms, 196 k-points, spin-polarised): 22 s on 8 vCPUs (Intel Xeon).", "NumPy and SciPy, dipolar sum over the spin density: 6 s on 8 vCPUs (Intel Xeon).", "r²SCAN single point with force-theorem magnetic anisotropy, continued from the converged state, 2 runs (16 atoms, 196 k-points, spin-polarised): 97 s and 6.4 min (1,568-point k-mesh for the non-self-consistent bands) on 8 vCPUs (Intel Xeon).", "Together these used 68 vCPU-minutes."]}}